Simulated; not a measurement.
{"step": "Al(N(CH3)2)(acac)* → Al(acac)* + N(CH3)2*", "abbreviations": {"acac": "acetylacetonate, C5H7O2"}, "face": "Al₃Sc(111)", "about": "Part of a network of reactions for the thermal atomic layer deposition of Al3Sc on itself. The slab was cut from the crystal at rev-vdW-DF2's lattice (a = 4.094 Å), and is 7.3 Å thick, with its lowest 50% of atoms held and Al and Sc outermost. In rev-vdW-DF2 it had the lowest surface energy of 9 endings of 5 low-index faces that aren't polar, each in its smallest cell, at chemical potentials midway between those of the film's equilibria with its two neighbouring solids. In rev-vdW-DF2's tests of this slab with Cl, CO and an adatom, a finer k-mesh than the energies' moved an energy of adsorption by up to 0.03 eV (2.3%), a wider cell (where the site was the same) by 0.04 eV (2.8%), and more held layers by 0.11 eV (7.6%), where the percentages are of those energies' mean size.", "method": "Plane-wave PAW DFT in our DFT code. rev-vdW-DF2 made the structures and vibrations, from starts that learned potentials proposed, and r²SCAN+rVV10, optB88-vdW and RPBE are single points on those structures. optB88-vdW is close kin to rev-vdW-DF2, so their agreement shows little, and RPBE has no dispersion, so it binds large fragments too weakly. A star marks what is adsorbed. Each fragment is alone in its cell on a clean face, where a film that grows is crowded and rough. Energies are electronic, with no zero-point energy unless they say so. The slab is Al84Sc28, with its lowest 56 atoms held, in a cell of 2.03 nm² by 27.5 Å, with a dipole correction. Its k-mesh is 2×2 shifted for structures and 2×2 shifted for energies, which are extrapolated from a Gaussian smearing of 0.2 eV. Each energy had a search for lower electronic states. rev-vdW-DF2's also tested for a magnet, and the other methods have spin only where it found one. Wavenumbers are with the slab held still, so by the reduced mass the stretch of a bond to one of its atoms is too low, by up to about half where that atom is much the lighter. Reactants and products are each at their lowest found, and apart, from runs that aren't among those timed here. Atoms count as bonded within 1.22 times the sum of their covalent radii plus 0.1 Å, and hollows of different stacking aren't told apart.", "search": "The learned potential PET-MAD began 18 scans and 40 guesses with the bonds half made, and refined the lowest, which it also tried at 24 other places. Another learned potential climbed from 32 copies of the lowest tops. DFT tried 4 of the lowest paths, and a lower one may exist. Moves between sites and conformers are taken to be faster than the step. One calculator jumped between all these structures, which is the likely cause of any warning on its trajectory's energy.", "known_errors": ["Against 15 barriers of small molecules on Ru, Rh, Ir and NiAl, derived from measurements (three are those of functionals that match molecular beams, one of them RPBE), the mean absolute error was 0.41 eV (46% of the mean size) in rev-vdW-DF2, 0.50 (55%) in r²SCAN+rVV10, 0.35 (39%) in optB88-vdW and 0.16 (18%) in RPBE. On average rev-vdW-DF2 put the 7 from the gas 0.56 eV (77%) too low, the 5 splittings on the surface 0.29 eV (31%) too low and the 3 recombinations 0.28 eV (22%) too high. In rev-vdW-DF2, 29 differences between them of over 0.2 eV (0.87 on average) were 58% off, and 86% had the right sign. So rev-vdW-DF2 missed our pass mark (0.2 eV and 25%, with differences under 50% off and 85% right in sign). RPBE met it. Trends between faces are barely tested. No measured case had a halogen, a precursor or a large ligand, or was on Mo or a silicide.", "In all 26 whole reactions that were checked against tabulated enthalpies (of metal halides, carbonyls and RuO₄), all four methods put the way from the gaseous precursor to the film too far uphill, by a mean 1.6 to 1.9 eV a molecule (47% to 57% of the mean size). Their spread doesn't show this error, and how it's shared among the steps is unknown.", "A random 162 steps were searched again on PET-MAD alone, about three times as hard and from another seed. In rev-vdW-DF2 its top was over 0.1 eV lower (about 14% of a typical barrier) in 24, and that much higher in 11. Only 10 of the lower ones were converged saddles that lead to the products, and those were at most 0.5 eV lower.", "As a test of the program alone, VASP made r²SCAN+rVV10 single points on the same structures for 1099 steps of smaller fragments without spin. Its barriers differed from our DFT code's by a mean 0.004 eV (0.6% of their mean size), and by at most 0.03."], "outcome": "The top is a saddle that was converged on DFT's forces, with a negative curvature along its mode. DFT relaxations from its two sides gave the structures before and after it. Those could stop at 0.05 eV/Å, so either may be a shelf and no true minimum.", "top_above_the_reactants_eV": {"rev-vdW-DF2": 1.05, "r²SCAN+rVV10": 1.08, "optB88-vdW": 1.09, "RPBE": 0.97, "range": "0.12 eV, 11% of their mean size (0.04 eV without RPBE)"}, "reaction_energy_eV": {"rev-vdW-DF2": 0.56, "r²SCAN+rVV10": 0.58, "optB88-vdW": 0.6, "RPBE": 0.26, "range": "0.34 eV, 68% of their mean size (0.04 eV without RPBE)", "signs": "agree"}, "rates": {"about": "By transition-state theory, at kT/h over the highest in free energy of the top and the two sides, with no tunnelling, diffusion or count of equivalent paths. Where two fragments meet, a constant is per site, and is to be multiplied by both coverages. The adsorbate's atoms vibrate harmonically on a rigid slab, with imaginary modes and those under 50 cm⁻¹ raised to that, which understates the entropy of what is loosely bound.", "°C": [200, 300, 400], "forward": {"rev-vdW-DF2_zero_point_change_to_the_top_eV": -0.06, "rev-vdW-DF2_prefactor_over_the_top_at_300_°C_per_s": "4.5e+12", "log10_rate_constant_per_s": {"rev-vdW-DF2": [2.1, 4.0, 5.3], "r²SCAN+rVV10": [1.7, 3.7, 5.0], "optB88-vdW": [1.6, 3.6, 5.0], "RPBE": [3.0, 4.7, 5.9], "range": [1.4, 1.1, 0.9], "range_without_RPBE": [0.5, 0.4, 0.3]}}, "backward": {"rev-vdW-DF2_zero_point_change_to_the_top_eV": -0.02, "rev-vdW-DF2_prefactor_over_the_top_at_300_°C_per_s": "1.3e+12", "log10_rate_constant_per_s": {"rev-vdW-DF2": [7.1, 8.0, 8.6], "r²SCAN+rVV10": [7.0, 7.9, 8.5], "optB88-vdW": [7.1, 7.9, 8.6], "RPBE": [4.8, 6.1, 7.0], "range": [2.3, 1.9, 1.6], "range_without_RPBE": [0.1, 0.1, 0.1]}}}, "in_rev-vdW-DF2": {"apart": {"Al(N(CH3)2)(acac)*": "Al to 1 Al and 1 Sc; N to 1 Sc", "Al(acac)*": "Al to 2 Al and 1 Sc; O to 1 Sc", "N(CH3)2*": "N to 1 Al and 1 Sc"}, "along_the_path": {"before": {"eV_against_the_top_on_the_structures_mesh": -0.45, "parting_Al1–N20_Å": 2.07, "bonded": "Al to 3 Al and 1 Sc; O to 1 Sc; N to 1 Al"}, "top": {"eV_against_the_top_on_the_structures_mesh": 0.0, "parting_Al1–N20_Å": 2.99, "bonded": "Al to 3 Al and 1 Sc; O to 1 Sc; C to 1 Sc; H to 1 Sc; N to 1 Al and 1 Sc"}, "after": {"eV_against_the_top_on_the_structures_mesh": -0.12, "parting_Al1–N20_Å": 3.76, "bonded": "Al to 2 Al and 1 Sc; O to 1 Sc; C to 1 Sc; H to 1 Sc; N to 1 Al and 1 Sc"}}, "at_the_top": {"bonds_to_the_slab_Å": {"Al1–Al(s)": [2.56, 2.6, 3.12], "Al1–Sc(s)": [2.95], "O15–Sc(s)": [2.29], "C16–Sc(s)": [2.55], "H19–Sc(s)": [2.26], "N20–Al(s)": [1.95], "N20–Sc(s)": [2.76]}, "own_bonds_Å": {"C2–C6": 1.49, "Al1–O7": 1.8, "C6–O7": 1.32, "C6–C8": 1.39, "C8–C10": 1.4, "C10–C11": 1.48, "Al1–O15": 1.9, "C10–O15": 1.31, "C16–N20": 1.45, "N20–C21": 1.47}, "bader_charge_e": -1.17, "bader_charges_e": {"Al1": 0.86, "C2": 0.03, "C6": 0.66, "O7": -1.32, "C8": -0.03, "C10": 0.65, "C11": 0.01, "O15": -1.36, "C16": 0.24, "N20": -1.37, "C21": 0.3}, "work_function_eV": {"clean": 4.43, "with_it": 3.48}, "d_band_centre_of_the_bonded_atoms_when_clean_eV": 1.96, "largest_move_of_a_slab_atom_Å": 0.27, "wavenumbers_cm-1": "80i 32 48 61 93 111 116 131 137 155 169 179 195 209 212 227 253 272 276 323 342 377 421 484 490 500 600 616 676 791 900 922 938 993 999 1008 1009 1024 1061 1092 1107 1167 1192 1278 1318 1346 1351 1354 1373 1389 1393 1414 1416 1419 1423 1431 1455 1470 1525 2691 2748 2857 2878 2904 2908 2914 2939 2958 2988 3045 3053 3120", "structure_Å": "Al1 0.00 0.00 1.85; C2 -0.40 -0.29 5.93; H3 -0.03 0.28 6.79; H4 -0.12 -1.35 6.03; H5 -1.50 -0.26 5.92; C6 0.12 0.25 4.63; O7 -0.32 -0.40 3.57; C8 0.99 1.33 4.58; H9 1.28 1.79 5.53; C10 1.52 1.89 3.41; C11 2.44 3.05 3.43; H12 3.38 2.79 2.90; H13 2.67 3.38 4.45; H14 2.01 3.89 2.85; O15 1.21 1.41 2.23; C16 -0.01 -3.35 2.38; H17 -0.03 -4.47 2.33; H18 0.15 -3.10 3.45; H19 0.92 -2.97 1.88; N20 -1.20 -2.74 1.85; C21 -2.31 -3.06 2.75; H22 -3.25 -2.60 2.40; H23 -2.10 -2.65 3.76; H24 -2.48 -4.15 2.85; Sc(s) 1.48 1.74 -0.03; Al(s) 1.11 -1.17 -0.19; Al(s) -1.73 -1.96 0.14; Al(s) -1.39 0.91 -0.10; Sc(s) 0.35 -3.98 -0.06"}}, "notes": ["Whatever has over nine atoms other than H is in a wider cell than the rest. Each energy is taken against its own cell's clean slab."], "run_times": ["a search for a fragment's poses with the learned potential PET-MAD (136 atoms): 1,064 s on 16 vCPUs (AMD EPYC).", "a search for a step's saddles with the learned potential PET-MAD (136 atoms): 1,644 s on 16 vCPUs (AMD EPYC).", "rev-vdW-DF2 search for a saddle and its ends in our DFT code, with the learned potential PET-MAD choosing the steps, 2 runs (136 atoms): 677 to 1,332 s each on 16 vCPUs (AMD EPYC).", "rev-vdW-DF2 relaxation of a slab in our DFT code (112 atoms): 53 s on 16 vCPUs (AMD EPYC).", "rev-vdW-DF2 single point on a slab in our DFT code, with a search for lower electronic states, 3 runs (112 to 136 atoms): 47 to 405 s each on 16 vCPUs (AMD EPYC).", "r²SCAN+rVV10 single point on a slab in our DFT code, with a search for lower electronic states, 2 runs (112 to 136 atoms): 153 to 159 s each on 16 vCPUs (AMD EPYC).", "optB88-vdW single point on a slab in our DFT code, with a search for lower electronic states, 2 runs (112 to 136 atoms): 37 to 70 s each on 16 vCPUs (AMD EPYC, Intel Xeon).", "RPBE single point on a slab in our DFT code, with a search for lower electronic states, 2 runs (112 to 136 atoms): 37 to 117 s each on 16 vCPUs (AMD EPYC, Intel Xeon).", "searches for saddles and their ends with a learned potential, and not DFT (136 atoms): 26 s on one shared H100.", "rev-vdW-DF2 force constants of an adsorbate by finite differences in our DFT code, 4 runs (136 atoms): 881 to 1,425 s each on 16 vCPUs (AMD EPYC, Intel Xeon)."]}